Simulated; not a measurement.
{"material": "amorphous SiO₂/largely crystalline HfO₂ with an oxide layer of 50% Li and 50% Lu", "family": "dipole layers between amorphous silica and largely crystalline hafnia", "design": {"dopant": "Li", "codopant": "Lu", "share": 50}, "added_cations_1e14_per_cm2": {"Li": 3.63, "Lu": 3.63}, "method": "Learned potentials made this structure. NEP89 quenched the two films, and PET-MAD relaxed them, and then, with every mass set to 25 u, melted the middle of the stack at 5000 K, held it at 3200 K for 4.5 ps, cooled it to 1400 K in 9 ps and then to 100 K, and relaxed it. r²SCAN at 500 eV (PAW, Γ point, dipole correction) then relaxed it for up to 12 steps, towards 0.12 eV/Å. Atoms tagged 0 stayed where the potentials put them, and those tagged 2 moved as one body. The undoped stacks' and crystalline oxides' values were calculated beforehand in the DFT code, with the same PAW files. A threshold shift is the vacuum step of a blank, which is the same stack with a layer of HfO₂, less this stack's.", "check_against_measurements": "This method missed its check: for six elements, differences between mean shifts were 0.32 V off, where 0.25 was allowed and predicting no change gives 0.44. That supports a large change's direction, and not its size. The other quantities are unchecked. No measured shift was compared for Li. No measured shift was compared for Lu.", "limits": "There is no silicon channel, gate metal or fixed charge, and the layer was put at the interface by hand. The potentials have no explicit long-range electrostatics. PET-MAD's energies favour large dipoles more than r²SCAN's do, so it probably exaggerates differences between layers. The slab's free faces can set its gap. The melt's height is fixed by an assumed volume for each oxide, which the added thickness mostly repeats.", "note": "This is one small glass. Its step scatters from glass to glass by 0.6 to 1.2 V, depending on the layer, so only the mean of many is a prediction. A state's shares are as the DFT code divides it among the atoms, and another division would give other shares.", "zero_of_the_shifts": "The blank only adds HfO₂ to HfO₂, which should shift nothing, yet its vacuum step lies 0.26 ± 0.05 V from that of the stack with no layer, for an unknown cause. So the zero of these shifts is unsure by about that much, and those from the blank were mostly more negative than the measured ones.", "threshold_shift_of_all_cells_V": {"mean": -0.632, "standard_error": 0.084, "cells": 128, "mean_from_the_stack_with_no_layer": -0.367}, "r2SCAN": {"vacuum_step_hafnia_less_silica_eV": -0.97, "slab_gap_eV": 3.98, "highest_filled_state_shares": {"O": 0.93, "Si": 0.04, "Hf": 0.0, "Li": 0.02, "Lu": 0.0}, "lowest_empty_state_shares": {"O": 0.39, "Si": 0.0, "Hf": 0.6, "Li": 0.0, "Lu": 0.0}, "threshold_shift_V": -0.852, "largest_force_left_eV_per_angstrom": 0.094, "dopants": {"Li": {"effective_coordination_number": 2.79, "oxygen_bond_angstrom": 1.939, "share_of_its_oxygens_on_Si": 0.67, "share_of_its_oxygens_on_Hf": 0.58}, "Lu": {"effective_coordination_number": 4.85, "oxygen_bond_angstrom": 2.164, "share_of_its_oxygens_on_Si": 0.38, "share_of_its_oxygens_on_Hf": 0.76}}, "Si_O_Si_bridges": 42, "oxygens_on_one_Si": 12, "O_O_bonds": 0}, "structure_from_the_learned_potentials": {"cell_angstrom": [10.5, 10.5, 28.0], "elements": "O O Si O O O O O O Si Si Si Si O O Si O Si O O O Si Si O O Si O O Si O O O O Si O Si Si O O Si O O O O O O O O Si O O O Si O O O O Si Si Si Si O Si Si O O O O O Si O O Hf O O Hf O Hf Hf O O O Hf Hf O O Hf O Hf O Hf O O O Hf O Hf O O O O O Hf O O O O O O O O O O O O O O O O Hf O O Hf Hf O O O Hf O O Hf Hf O O O Hf O O Hf Hf O Hf Hf Hf Li O Li Lu O O O Lu O Lu O O O Li Lu Li", "tags": "1100100101001000111011101110101010011110011010010110010101100001001110102121212121212111222222121111122122221112111121111112112222112222122121221111111111111111", "positions_angstrom": [[2.175, 1.898, 12.657], [4.622, 8.165, 9.814], [0.344, 5.976, 6.058], [9.718, 9.804, 5.247], [2.956, 2.13, 8.381], [4.152, 6.838, 7.745], [7.251, 0.693, 5.131], [8.803, 5.132, 11.437], [0.529, 8.757, 7.365], [6.946, 10.431, 11.198], [0.458, 9.596, 8.737], [3.5, 6.407, 6.318], [7.403, 5.328, 10.552], [6.832, 5.11, 6.608], [0.654, 3.058, 7.79], [5.507, 4.121, 6.476], [6.887, 10.402, 9.611], [9.613, 9.302, 11.321], [7.887, 5.461, 9.023], [6.113, 8.684, 7.751], [3.234, 9.126, 11.852], [4.062, 3.14, 9.045], [9.198, 4.104, 12.682], [4.323, 5.068, 5.861], [8.98, 8.001, 12.042], [3.884, 4.246, 15.536], [1.577, 4.408, 12.126], [5.189, 3.599, 7.984], [1.382, 2.008, 8.738], [5.562, 2.706, 5.604], [7.827, 3.345, 13.153], [8.28, 10.356, 7.334], [6.498, 1.359, 11.868], [6.818, 10.139, 8.017], [4.544, 0.043, 5.215], [1.89, 8.768, 11.155], [3.56, 2.119, 13.486], [4.586, 6.843, 12.338], [9.672, 9.22, 9.689], [5.759, 1.071, 5.768], [3.595, 9.379, 7.365], [1.491, 7.165, 11.18], [4.844, 2.172, 10.11], [9.48, 6.137, 6.988], [5.417, 4.537, 15.078], [8.721, 3.647, 7.338], [3.735, 7.748, 5.356], [1.783, 9.217, 9.583], [0.486, 8.895, 5.731], [1.197, 2.365, 10.293], [6.602, 6.701, 10.816], [1.92, 6.02, 6.536], [4.563, 8.34, 8.169], [6.493, 4.02, 10.914], [1.916, 9.595, 5.286], [3.467, 4.426, 9.793], [0.292, 7.362, 5.162], [5.388, 7.752, 11.205], [5.646, 2.712, 11.383], [8.717, 0.44, 5.863], [3.476, 9.358, 5.737], [0.119, 4.393, 5.579], [10.071, 3.192, 6.574], [1.187, 2.878, 11.82], [9.642, 1.796, 5.861], [0.574, 0.648, 8.361], [3.198, 5.613, 14.936], [0.595, 9.578, 11.874], [3.187, 2.979, 14.812], [8.234, 5.179, 7.475], [8.528, 0.004, 11.702], [5.866, 0.78, 7.364], [6.652, 5.968, 21.342], [6.354, 3.488, 18.369], [4.903, 7.082, 21.051], [7.918, 8.085, 13.823], [6.651, 4.595, 22.814], [4.889, 4.959, 18.53], [1.405, 3.304, 22.442], [0.609, 9.782, 16.626], [3.154, 4.595, 22.813], [6.754, 0.664, 19.212], [8.404, 8.555, 22.438], [4.918, 6.744, 14.605], [1.406, 9.81, 20.856], [5.115, 6.289, 17.028], [8.316, 4.501, 18.656], [6.525, 8.068, 15.604], [3.152, 5.968, 21.34], [3.153, 9.845, 22.814], [10.153, 0.722, 21.338], [10.153, 4.598, 22.815], [3.153, 2.154, 22.869], [6.653, 7.404, 22.867], [1.608, 10.13, 18.516], [1.405, 4.559, 20.859], [10.392, 7.998, 16.588], [10.043, 5.536, 19.167], [6.421, 8.673, 18.627], [4.61, 3.051, 12.588], [3.19, 5.842, 19.204], [8.401, 4.56, 20.86], [8.404, 3.304, 22.442], [0.808, 8.078, 18.566], [10.153, 2.156, 22.866], [3.152, 7.404, 22.865], [4.903, 1.833, 21.052], [10.153, 7.407, 22.866], [8.81, 2.831, 17.719], [9.662, 4.924, 13.976], [4.12, 8.498, 14.684], [8.402, 9.809, 20.854], [8.755, 8.077, 17.721], [10.087, 0.227, 19.141], [3.287, 9.007, 18.002], [3.286, 0.72, 19.286], [8.403, 7.084, 21.051], [6.708, 5.895, 19.163], [7.102, 2.199, 15.394], [6.916, 1.793, 17.403], [8.031, 5.487, 16.892], [3.783, 3.906, 17.144], [8.142, 1.401, 13.843], [6.653, 0.719, 21.342], [1.526, 1.417, 17.594], [5.238, 0.602, 17.046], [10.152, 9.848, 22.808], [1.404, 8.554, 22.438], [4.903, 9.806, 20.857], [1.405, 1.836, 21.052], [8.313, 9.764, 18.782], [1.316, 6.233, 18.57], [4.904, 4.557, 20.857], [6.654, 2.154, 22.868], [6.654, 9.845, 22.813], [4.904, 8.552, 22.441], [0.922, 6.232, 16.647], [8.403, 1.835, 21.051], [3.153, 0.719, 21.343], [6.889, 7.176, 17.39], [1.403, 7.084, 21.05], [4.794, 9.955, 18.709], [10.152, 5.97, 21.343], [4.904, 3.303, 22.44], [3.112, 2.164, 17.792], [10.093, 2.821, 12.218], [10.264, 6.533, 11.709], [2.963, 5.684, 11.326], [6.217, 9.078, 11.794], [4.208, 0.732, 13.919], [6.901, 6.355, 13.845], [5.426, 10.057, 15.177], [7.326, 10.052, 14.09], [10.169, 1.306, 16.748], [8.224, 0.266, 17.065], [9.497, 7.835, 14.841], [9.796, 1.443, 14.693], [0.944, 5.362, 14.86], [7.526, 4.545, 14.973], [3.164, 9.655, 13.522]]}, "structure_after_r2SCAN": {"cell_angstrom": [10.5, 10.5, 28.0], "elements": "O O Si O O O O O O Si Si Si Si O O Si O Si O O O Si Si O O Si O O Si O O O O Si O Si Si O O Si O O O O O O O O Si O O O Si O O O O Si Si Si Si O Si Si O O O O O Si O O Hf O O Hf O Hf Hf O O O Hf Hf O O Hf O Hf O Hf O O O Hf O Hf O O O O O Hf O O O O O O O O O O O O O O O O Hf O O Hf Hf O O O Hf O O Hf Hf O O O Hf O O Hf Hf O Hf Hf Hf Li O Li Lu O O O Lu O Lu O O O Li Lu Li", "tags": "1100100101001000111011101110101010011110011010010110010101100001001110102121212121212111222222121111122122221112111121111112112222112222122121221111111111111111", "positions_angstrom": [[2.157, 2.019, 12.689], [4.601, 8.2, 9.814], [0.344, 5.976, 6.058], [9.718, 9.804, 5.247], [2.953, 2.128, 8.368], [4.152, 6.838, 7.745], [7.251, 0.693, 5.131], [8.812, 5.259, 11.377], [0.529, 8.757, 7.365], [6.944, 10.539, 11.189], [0.458, 9.596, 8.737], [3.5, 6.407, 6.318], [7.398, 5.429, 10.528], [6.832, 5.11, 6.608], [0.654, 3.058, 7.79], [5.507, 4.121, 6.476], [6.872, 10.449, 9.601], [9.601, 9.403, 11.296], [7.866, 5.515, 8.996], [6.113, 8.684, 7.751], [3.232, 9.313, 11.825], [4.034, 3.166, 9.024], [9.224, 4.257, 12.627], [4.323, 5.068, 5.861], [8.973, 8.128, 12.055], [3.906, 4.434, 15.499], [1.588, 4.489, 12.042], [5.189, 3.599, 7.984], [1.381, 2.006, 8.738], [5.562, 2.706, 5.604], [7.839, 3.549, 13.117], [8.28, 10.356, 7.334], [6.513, 1.489, 11.833], [6.818, 10.139, 8.017], [4.544, 0.043, 5.215], [1.886, 8.875, 11.183], [3.561, 2.283, 13.465], [4.582, 6.972, 12.331], [9.657, 9.248, 9.671], [5.759, 1.071, 5.768], [3.595, 9.379, 7.365], [1.503, 7.276, 11.32], [4.814, 2.236, 10.116], [9.48, 6.137, 6.988], [5.438, 4.723, 15.054], [8.721, 3.647, 7.338], [3.735, 7.748, 5.356], [1.773, 9.191, 9.578], [0.486, 8.895, 5.731], [1.198, 2.361, 10.293], [6.611, 6.807, 10.796], [1.92, 6.02, 6.536], [4.563, 8.34, 8.169], [6.475, 4.127, 10.876], [1.916, 9.595, 5.286], [3.413, 4.462, 9.728], [0.292, 7.362, 5.162], [5.399, 7.847, 11.203], [5.632, 2.823, 11.354], [8.717, 0.44, 5.863], [3.476, 9.358, 5.737], [0.119, 4.393, 5.579], [10.071, 3.192, 6.574], [1.182, 2.957, 11.791], [9.642, 1.796, 5.861], [0.574, 0.648, 8.361], [3.197, 5.783, 14.893], [0.58, 9.718, 11.836], [3.227, 3.143, 14.801], [8.234, 5.179, 7.475], [8.532, 0.122, 11.651], [5.866, 0.78, 7.364], [6.682, 6.308, 21.279], [6.396, 3.795, 18.325], [4.933, 7.421, 20.988], [7.896, 8.312, 13.822], [6.681, 4.935, 22.751], [4.909, 5.246, 18.472], [1.435, 3.644, 22.379], [0.622, 10.053, 16.562], [3.184, 4.935, 22.75], [6.788, 0.98, 19.155], [8.434, 8.894, 22.374], [4.912, 6.947, 14.622], [1.436, 10.149, 20.792], [5.154, 6.552, 16.946], [8.346, 4.805, 18.601], [6.543, 8.336, 15.571], [3.182, 6.308, 21.276], [3.183, 10.185, 22.751], [10.183, 1.061, 21.275], [10.183, 4.937, 22.751], [3.184, 2.494, 22.805], [6.684, 7.744, 22.804], [1.652, 10.422, 18.443], [1.435, 4.899, 20.795], [10.428, 8.264, 16.548], [10.055, 5.856, 19.104], [6.444, 8.985, 18.556], [4.594, 3.208, 12.546], [3.236, 6.162, 19.143], [8.432, 4.899, 20.796], [8.434, 3.644, 22.378], [0.874, 8.358, 18.495], [10.183, 2.496, 22.803], [3.182, 7.744, 22.801], [4.933, 2.172, 20.988], [10.183, 7.747, 22.802], [8.845, 3.136, 17.659], [9.707, 5.133, 13.88], [4.12, 8.699, 14.657], [8.432, 10.149, 20.791], [8.792, 8.368, 17.686], [10.119, 0.537, 19.057], [3.349, 9.338, 17.904], [3.315, 1.032, 19.225], [8.433, 7.423, 20.987], [6.731, 6.21, 19.098], [7.144, 2.477, 15.354], [6.945, 2.099, 17.354], [8.066, 5.78, 16.834], [3.808, 4.156, 17.116], [8.145, 1.619, 13.814], [6.683, 1.058, 21.278], [1.58, 1.696, 17.502], [5.251, 0.937, 16.994], [10.182, 10.187, 22.744], [1.434, 8.894, 22.375], [4.933, 10.146, 20.794], [1.435, 2.176, 20.988], [8.34, 10.063, 18.724], [1.352, 6.506, 18.527], [4.934, 4.897, 20.793], [6.684, 2.494, 22.804], [6.684, 10.185, 22.75], [4.934, 8.892, 22.377], [0.953, 6.489, 16.606], [8.433, 2.175, 20.987], [3.183, 1.058, 21.279], [6.928, 7.468, 17.35], [1.433, 7.424, 20.986], [4.833, 10.282, 18.662], [10.182, 6.309, 21.279], [4.934, 3.643, 22.377], [3.217, 2.357, 17.661], [10.082, 2.942, 12.181], [10.26, 6.674, 11.841], [2.986, 5.772, 11.279], [6.217, 9.183, 11.796], [4.237, 0.904, 13.869], [6.894, 6.576, 13.858], [5.419, 10.266, 15.181], [7.302, 10.286, 14.053], [10.189, 1.574, 16.717], [8.232, 0.552, 17.012], [9.478, 8.065, 14.83], [9.801, 1.646, 14.652], [0.999, 5.636, 14.821], [7.557, 4.777, 14.942], [3.17, 9.848, 13.492]]}, "run_times": ["melt and quench of 2 cells with the learned potential PET-MAD, 64 runs (160 atoms): 1,886 to 5,383 s each on 4 vCPUs (AMD EPYC, Intel Xeon).", "r²SCAN relaxation, 128 runs (160 atoms): 102 to 1,441 s each on 16 vCPUs (AMD EPYC, Intel Xeon).", "HSE06 single point, 4 runs (160 atoms): 375 to 519 s each on 16 vCPUs (AMD EPYC)."]}